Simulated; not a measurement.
{"formula": "TlScSiS4", "space_group": "P2_1/m", "property": "effective masses", "method": {"name": "r²SCAN without spin–orbit coupling or phonons, as the bare bands' conductivity masses, averaged over each edge's carriers at 300 K", "program": "The DFT code and BoltzTraP2 26.3.1", "known_error": "In our tests against HSE06 with spin–orbit coupling, r²SCAN's mean masses were 8% off for the electrons of 12 semiconductors and 13% off for the holes of nine, which were mostly too light."}, "notes": ["A carrier's mass is the harmonic mean over directions.", "The distance to the next band is the least at one k-point, among the states within 0.1 eV of the edge.", "Spin–orbit coupling on its heavy atoms can change the masses markedly.", "Coordinates of k are in the reciprocal axes of the conventional cell.", "The remaining notes are on the crystal's structure and ground state.", "The gap in r²SCAN is typically 20 to 30% too narrow, by our tests."], "caution": "Some of these results are doubtful; see the notes after them.", "values": {"electron_mass_mₑ": 1.4, "electron_masses_by_direction_mₑ": {"at 16° from a": 0.95, "along b": 1.1, "at 16° from the normal to the ab plane": 4.6}, "electron_density_of_states_mass_mₑ": 3.1, "effective_density_of_conduction_states_at_300_K_per_cm3": 1.3e+20, "conduction_bottom_at": "zone-boundary point k = (0.5, 0, −0.5)", "distance_to_the_next_conduction_band_eV": 0.12, "hole_mass_mₑ": 1.4, "hole_masses_by_direction_mₑ": {"along b": 0.52, "at 17° from [101]": 8.2, "at 2° from [10−1]": 13}, "hole_density_of_states_mass_mₑ": 3.9, "effective_density_of_valence_states_at_300_K_per_cm3": 1.9e+20, "valence_top_at": "near k = (0.17, 0, −0.07)", "distance_to_the_next_valence_band_eV": 0.13}, "structure": {"cell": {"a": 6.153, "b": 6.546, "c": 8.621, "beta": 108.23}, "sites": [["Tl", "2e", 0.2471, 0.25, 0.0625], ["Sc", "2e", 0.2221, 0.25, 0.5493], ["Si", "2e", 0.7688, 0.25, 0.6624], ["S", "2e", 0.546, 0.25, 0.4218], ["S", "2e", 0.5701, 0.25, 0.8204], ["S", "4f", 0.0029, 0.0008, 0.697]], "relaxed_in": "r²SCAN", "starting_structure": "a calculated one from the Alexandria database"}, "ground_state": {"method": "r²SCAN", "program": "dft", "energy_above_hull_meV_per_atom": 34, "magnetic_order": "none"}, "notes_on_the_results": {"notes": ["HSE06 puts the conduction bottom at zone-boundary point k = (0, 0, 0.5), so the electrons' masses may differ from these."]}, "run_times": {"this_property": ["r²SCAN single point with band energies, 6 runs (14 atoms, 30 k-points): from 9 s (bands at 55 k-points) to 29 s (bands at 320 k-points) on 16 vCPUs (Intel Xeon), summing to 1.7 min.", "r²SCAN single point with band energies (14 atoms, 30 k-points, bands at 1 k-point): 9 s on 4 vCPUs (Intel Xeon).", "BoltzTraP2, band interpolation and Boltzmann transport (14 atoms, 7 bands, 624 irreducible k-points): 29 s on 4 vCPUs (AMD EPYC).", "Together these used 30 vCPU-minutes."]}}